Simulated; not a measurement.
{"formula": "YMnPaO6", "space_group": "P312", "property": "effective masses", "method": {"name": "r²SCAN+U without spin–orbit coupling or phonons, as the bare bands' conductivity masses, averaged over each edge's carriers at 300 K", "program": "The DFT code and BoltzTraP2 26.3.1", "known_error": "We have no test on magnets or on bands as narrow as its electrons', whose masses depend strongly on the functional and the U, and whose real carriers often hop as small polarons."}, "notes": ["A carrier's mass is the harmonic mean over directions.", "The distance to the next band is the least at one k-point, among the states within 0.1 eV of the edge.", "The moments are held in their order, which a real crystal may have lost at 300 K. Another order, even of nearly the same energy, can halve or double a heavy mass.", "These masses can depend strongly on the U, and with the same U two codes differed by a quarter in one of our tests. Real carriers in such a crystal may hop as small polarons, which are left out.", "In reality an actinide's 5f bands are much changed by spin–orbit coupling and by correlation, which are left out, so the figures for any edge that is made of them are only a rough guide.", "The remaining notes are on the crystal's structure and ground state.", "Few compounds of Pa have been made, so a missing competing phase is likelier than usual.", "In our tests on oxides, the gap in r²SCAN with a U missed measured ones by 0.5 eV on average, and was about as often too wide as too narrow.", "r²SCAN+U can choose the wrong magnetic order, or give one to a crystal that really has none."], "values": {"electron_mass_mₑ": 20, "electron_masses_by_direction_mₑ": {"in the ab plane": 16, "along c": 45}, "electron_density_of_states_mass_mₑ": 13, "effective_density_of_conduction_states_at_300_K_per_cm3": 1.2e+21, "distance_to_the_next_conduction_band_of_its_spin_eV": 0.0, "hole_mass_mₑ": 1.4, "hole_masses_by_direction_mₑ": {"in the ab plane": 1.7, "along c": 0.96}, "hole_density_of_states_mass_mₑ": 1.3, "effective_density_of_valence_states_at_300_K_per_cm3": 3.8e+19, "distance_to_the_next_valence_band_of_its_spin_eV": 0.44}, "structure": {"cell": {"a": 5.286, "c": 4.756}, "sites": [["Y", "1a", 0, 0, 0], ["Mn", "1c", "1/3", "2/3", 0], ["Pa", "1f", "2/3", "1/3", 0.5], ["O", "6l", 0.0249, 0.3773, 0.232]], "relaxed_in": "r²SCAN+U (U = 1.7 eV on Mn)", "starting_structure": "a calculated one from the Alexandria database"}, "ground_state": {"method": "r²SCAN+U", "program": "dft", "energy_above_hull_meV_per_atom": 192, "magnetic_order": "antiferromagnetic"}, "notes_on_the_results": {"notes": ["The magnetic cell is twice as large as the crystal's primitive cell. That folds the bands, so the next band can be the same one, brought from another wavevector."]}, "run_times": {"this_property": ["r²SCAN+U single point with band energies, 6 runs (18 atoms, 196 k-points, spin-polarised): from 8 s (bands at 1 k-point) to 4.9 min (bands at 320 k-points) on 16 vCPUs, summing to 8.5 min.", "BoltzTraP2, band interpolation and Boltzmann transport (18 atoms, 10 bands, 140 irreducible k-points): 7 s on 4 vCPUs (AMD EPYC).", "Together these used 2.3 vCPU-hours."]}}